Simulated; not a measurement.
{"formula": "Pb8MnFe2F24", "space_group": "P2_1/c", "property": "band gap", "method": {"name": "HSE06, without phonons or spin–orbit coupling, but for the values that name the coupling", "program": "dft", "known_error": "In our tests on 44 magnetic insulators of 3d metals, HSE06 missed the measured gap, mostly an edge of absorption, by 0.7 eV on average, and was usually too wide."}, "notes": ["Excitations within a partly filled d shell can absorb light far below this gap.", "That is with the moments along c, and is only an estimate, since a magnet's band edges may be other states in the two methods.", "Coordinates of k are in the reciprocal axes of the conventional cell.", "The remaining notes are on the crystal's structure and ground state.", "r²SCAN+U can choose the wrong magnetic order, or give one to a crystal that really has none."], "caution": "The crystal's structure or ground state is in some doubt; see the notes after the results.", "values": {"band_gap_eV": 2.83, "gap_type": "direct", "valence_top_at": "zone-boundary point k = (0.5, 0, 0)", "conduction_bottom_at": "zone-boundary point k = (0.5, 0, 0)", "least_direct_gap_eV": 2.83, "band_gap_with_spin_orbit_eV": 2.81, "sizes_of_the_largest_moments_within_atomic_spheres_μB": {"Mn": 4.21, "Fe": 4.1}}, "structure": {"cell": {"a": 9.394, "b": 5.63, "c": 20.142, "beta": 104.83}, "sites": [["Pb", "4e", 0.0969, -0.001, 0.8217], ["Pb", "4e", 0.1737, 0.0257, 0.6316], ["Pb", "4e", 0.3593, 0.5255, 0.7759], ["Pb", "4e", 0.439, 0.5029, 0.5878], ["Mn", "2a", 0, 0, 0], ["Fe", "4e", 0.2526, 0.5013, 0.9538], ["F", "4e", 0.1087, 0.6856, 0.9869], ["F", "4e", 0.1288, 0.2164, 0.9508], ["F", "4e", 0.1263, 0.7415, 0.2266], ["F", "4e", 0.1305, 0.246, 0.2282], ["F", "4e", 0.1355, 0.5708, 0.8603], ["F", "4e", 0.1402, 0.0577, 0.0959], ["F", "4e", 0.3427, 0.0713, 0.5491], ["F", "4e", 0.3564, 0.561, 0.321], ["F", "4e", 0.3687, 0.7125, 0.457], ["F", "4e", 0.3782, 0.1818, 0.4114], ["F", "4e", 0.3892, 0.2396, 0.6836], ["F", "4e", 0.3915, 0.7485, 0.1806]], "relaxed_in": "r²SCAN+U (U = 1.7 eV on Mn and 2.5 eV on Fe)", "starting_structure": "a measured one from the Crystallography Open Database"}, "ground_state": {"method": "r²SCAN+U", "program": "dft", "energy_above_hull_meV_per_atom": 0, "band_gap_eV": 1.78, "band_gap_with_spin_orbit_eV": 1.76, "magnetic_order": "ferrimagnetic", "kind_of_order_is_decided_in_this_method": false}, "notes_on_the_results": {"notes": ["Both edges belong to the minority spin.", "The gap with spin–orbit coupling is HSE06's, less the 0.02 eV that the coupling takes from the gap in r²SCAN+U on this structure.", "The remaining notes are on the crystal's structure and ground state.", "The magnetic order is undecided, since the lowest states are too close to rank with confidence."]}, "run_times": {"this_property": ["HSE06 single point with band energies (70 atoms, 6 k-points, bands at 2 k-points, spin-polarised): 4.3 min on 32 vCPUs (Intel Xeon)."]}}